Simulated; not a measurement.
{"formula": "GaBO3", "space_group": "R-3c", "property": "band gap", "method": {"name": "HSE06, without phonons or spin–orbit coupling, but for the values that name the coupling", "program": "dft"}, "structure": {"cell": {"a": 4.572, "c": 14.198}, "sites": [["Ga", "6b", 0, 0, 0], ["B", "6a", 0, 0, 0.25], ["O", "18e", 0.301, 0, 0.25]], "relaxed_in": "r²SCAN", "starting_structure": "a measured one from the Crystallography Open Database"}, "values": {"band_gap_eV": 6.26, "gap_type": "direct", "valence_top_at": "Γ", "conduction_bottom_at": "Γ", "least_direct_gap_eV": 6.26, "band_gap_with_spin_orbit_eV": 6.26}, "ground_state": {"method": "r²SCAN", "program": "dft", "energy_above_hull_meV_per_atom": 0, "band_gap_eV": 5.03, "magnetic_order": "none"}, "notes_on_the_results": {"notes": ["Spin–orbit coupling doesn't change the gap in r²SCAN on this structure, and so is taken not to change HSE06's."], "on_the_method": {"known_error": "In our tests on 19 crystals other than halides to which it gave over 6 eV, HSE06 missed the measured gap, mostly an edge of absorption, by 0.65 eV on average, and was usually too narrow."}}, "run_times": {"this_property": ["HSE06 single point with band energies (10 atoms, 4×4×4 k-mesh, bands at 1 k-point): 9 s on 16 vCPUs (Intel Xeon).", "r²SCAN+SOC single point with band energies (10 atoms, 100 k-points, with a search for the band edges): 12 s on 16 vCPUs (AMD EPYC).", "Together these used 5.6 vCPU-minutes.", "Of these, the runs added for a study of the band edges with spin–orbit coupling used 3.2 vCPU-minutes."]}}